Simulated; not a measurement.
{"material": "amorphous Ta₀.₆Ti₀.₄O₁.₉₇N₀.₂₂ on 4H-SiC", "family": "amorphous insulators on GaN and silicon carbide", "design": {"channel": "4H-SiC", "host": "Ta", "guest": "Ti", "share": 0.4, "nitrogen": 0.1}, "what": "one periodic stack of amorphous Ta₀.₆Ti₀.₄O₁.₉₇N₀.₂₂ and 4H-SiC(0001), with two interfaces", "formula": "Ta18Ti12C120H24N8O69Si120", "method": "Quenched from the melt with the learned potential PET-MAD, and partly relaxed in r²SCAN with the channel's inner planes held. The barriers use this stack's line-up, HSE06 edges for the channel, and dielectric-dependent PBE0 edges for the vibrating glass. The channel is two mirrored halves, whose backs are capped with hydrogen and face each other across a gap.", "check_against_measurements": {"summary": "Barriers for holes were compared with 18 photoemission values from three groups, mostly of simple oxides on GaN. A change of insulator within one group's values was 0.63 eV off, against 1.03 eV for predicting no change, but among the metal oxides alone it was hardly better than predicting no change. Barriers for electrons failed the same check (1.6 eV off, no better than no change), and oxynitrides, the interface's own dipole and the other properties are unchecked.", "properties": {"barrier for holes": {"bar": "missed, with an error in a change of 0.63 eV, where 0.5 was allowed and predicting no change gives 1.03", "least_change_taken_as_resolved": "0.65 eV"}}, "failed": {"barrier for electrons": "an error in a change of 1.63 eV, against a bar of 0.50 and 1.60 for predicting no change"}}, "caveats": ["The hybrid's gaps of these glasses can miss those of real films by about 2 eV either way. Silica's is 9.9 eV against a measured 8.9 (Afanas'ev and Stesmans, 2000), and MgO's barriers on GaN are 2.3 eV for holes and 0.1 for electrons, against a measured 1.2 and 2.8 (Supardan and colleagues, 2019)."], "caution": "Some of these results are doubtful; see the notes after them.", "quench_ps": 13.8, "barriers_ev": {"electrons": 0.213, "holes": 1.22}, "r2scan_gap_at_one_k_point_ev": 2.037, "largest_force_left_ev_angstrom": 0.056, "structure_from_learned_potential": {"lattice_angstrom": [[9.228, 5.328, 0.0], [-9.228, 5.328, 0.0], [0.0, 0.0, 45.281]], "sites_fractional": [["Si", 0.9988, 0.5044, 0.6059], ["Si", 0.1669, 0.8342, 0.6035], ["Si", 0.0026, 0.0001, 0.6045], ["Si", 0.1693, 0.3346, 0.6046], ["Si", 0.332, 0.6659, 0.6033], ["Si", 0.3319, 0.1665, 0.6064], ["Si", 0.5056, 0.5075, 0.607], ["Si", 0.668, 0.8411, 0.6068], ["Si", 0.4954, 0.9968, 0.6046], ["Si", 0.6617, 0.3302, 0.6058], ["Si", 0.8361, 0.6675, 0.604], ["Si", 0.8374, 0.1733, 0.6051], ["C", 0.1654, 0.667, 0.5905], ["C", 0.3331, 0.0016, 0.5905], ["C", 0.1675, 0.1674, 0.5911], ["C", 0.3366, 0.5012, 0.5915], ["C", 0.5002, 0.8338, 0.591], ["C", 0.4985, 0.336, 0.5925], ["C", 0.67, 0.6736, 0.5924], ["C", 0.836, 0.0045, 0.5923], ["C", 0.6654, 0.165, 0.592], ["C", 0.8297, 0.4967, 0.5913], ["C", 0.0011, 0.8341, 0.5902], ["C", 0.0031, 0.3389, 0.5917], ["Si", 0.166, 0.6664, 0.5492], ["Si", 0.3333, 0.0005, 0.5494], ["Si", 0.1671, 0.1667, 0.5496], ["Si", 0.3342, 0.4999, 0.5497], ["Si", 0.5003, 0.8335, 0.5495], ["Si", 0.4996, 0.334, 0.5503], ["Si", 0.667, 0.668, 0.5502], ["Si", 0.8336, 0.0006, 0.55], ["Si", 0.6663, 0.1664, 0.5499], ["Si", 0.8323, 0.4989, 0.5497], ["Si", 0.0002, 0.8335, 0.5491], ["Si", 0.0005, 0.3345, 0.5498], ["C", 0.1667, 0.5, 0.5358], ["C", 0.3333, 0.8333, 0.5358], ["C", 0.1667, 1.0, 0.5358], ["C", 0.3333, 0.3333, 0.5358], ["C", 0.5, 0.6667, 0.5358], ["C", 0.5, 0.1667, 0.5358], ["C", 0.6667, 0.5, 0.5358], ["C", 0.8333, 0.8333, 0.5358], ["C", 0.6667, 1.0, 0.5358], ["C", 0.8333, 0.3333, 0.5358], ["C", 0.0, 0.6667, 0.5358], ["C", 0.0, 0.1667, 0.5358], ["Si", 0.1667, 0.5, 0.494], ["Si", 0.3333, 0.8333, 0.494], ["Si", 0.1667, 1.0, 0.494], ["Si", 0.3333, 0.3333, 0.494], ["Si", 0.5, 0.6667, 0.494], ["Si", 0.5, 0.1667, 0.494], ["Si", 0.6667, 0.5, 0.494], ["Si", 0.8333, 0.8333, 0.494], ["Si", 0.6667, 1.0, 0.494], ["Si", 0.8333, 0.3333, 0.494], ["Si", 0.0, 0.6667, 0.494], ["Si", 0.0, 0.1667, 0.494], ["C", 0.1667, 0.6667, 0.4801], ["C", 0.3333, 0.0, 0.4801], ["C", 0.1667, 0.1667, 0.4801], ["C", 0.3333, 0.5, 0.4801], ["C", 0.5, 0.8333, 0.4801], ["C", 0.5, 0.3333, 0.4801], ["C", 0.6667, 0.6667, 0.4801], ["C", 0.8333, 0.0, 0.4801], ["C", 0.6667, 0.1667, 0.4801], ["C", 0.8333, 0.5, 0.4801], ["C", 0.0, 0.8333, 0.4801], ["C", 0.0, 0.3333, 0.4801], ["Si", 0.1667, 0.6667, 0.4384], ["Si", 0.3333, 0.0, 0.4384], ["Si", 0.1667, 0.1667, 0.4384], ["Si", 0.3333, 0.5, 0.4384], ["Si", 0.5, 0.8333, 0.4384], ["Si", 0.5, 0.3333, 0.4384], ["Si", 0.6667, 0.6667, 0.4384], ["Si", 0.8333, 0.0, 0.4384], ["Si", 0.6667, 0.1667, 0.4384], ["Si", 0.8333, 0.5, 0.4384], ["Si", 0.0, 0.8333, 0.4384], ["Si", 0.0, 0.3333, 0.4384], ["C", 1.0, 0.5, 0.4246], ["C", 0.1667, 0.8333, 0.4246], ["C", 0.0, 0.0, 0.4246], ["C", 0.1667, 0.3333, 0.4246], ["C", 0.3333, 0.6667, 0.4246], ["C", 0.3333, 0.1667, 0.4246], ["C", 0.5, 0.5, 0.4246], ["C", 0.6667, 0.8333, 0.4246], ["C", 0.5, 1.0, 0.4246], ["C", 0.6667, 0.3333, 0.4246], ["C", 0.8333, 0.6667, 0.4246], ["C", 0.8333, 0.1667, 0.4246], ["Si", 1.0, 0.5, 0.3828], ["Si", 0.1667, 0.8333, 0.3828], ["Si", 0.0, 0.0, 0.3828], ["Si", 0.1667, 0.3333, 0.3828], ["Si", 0.3333, 0.6667, 0.3828], ["Si", 0.3333, 0.1667, 0.3828], ["Si", 0.5, 0.5, 0.3828], ["Si", 0.6667, 0.8333, 0.3828], ["Si", 0.5, 1.0, 0.3828], ["Si", 0.6667, 0.3333, 0.3828], ["Si", 0.8333, 0.6667, 0.3828], ["Si", 0.8333, 0.1667, 0.3828], ["C", 0.1667, 0.6667, 0.3689], ["C", 0.3333, 0.0, 0.3689], ["C", 0.1667, 0.1667, 0.3689], ["C", 0.3333, 0.5, 0.3689], ["C", 0.5, 0.8333, 0.3689], ["C", 0.5, 0.3333, 0.3689], ["C", 0.6667, 0.6667, 0.3689], ["C", 0.8333, 0.0, 0.3689], ["C", 0.6667, 0.1667, 0.3689], ["C", 0.8333, 0.5, 0.3689], ["C", 0.0, 0.8333, 0.3689], ["C", 0.0, 0.3333, 0.3689], ["H", 0.1667, 0.6667, 0.3452], ["H", 0.3333, 0.0, 0.3452], ["H", 0.1667, 0.1667, 0.3452], ["H", 0.3333, 0.5, 0.3452], ["H", 0.5, 0.8333, 0.3452], ["H", 0.5, 0.3333, 0.3452], ["H", 0.6667, 0.6667, 0.3452], ["H", 0.8333, 0.0, 0.3452], ["H", 0.6667, 0.1667, 0.3452], ["H", 0.8333, 0.5, 0.3452], ["H", 0.0, 0.8333, 0.3452], ["H", 0.0, 0.3333, 0.3452], ["Si", 0.9977, 0.5083, 0.9993], ["Si", 0.1627, 0.836, 0.0003], ["Si", 0.0019, 0.0032, 0.9988], ["Si", 0.1674, 0.3324, 0.9997], ["Si", 0.3266, 0.6673, 0.9994], ["Si", 0.3317, 0.1655, 0.0004], ["Si", 0.4973, 0.5021, 0.9986], ["Si", 0.664, 0.8367, 0.0007], ["Si", 0.4922, 0.9985, 0.0], ["Si", 0.6706, 0.3423, 0.9994], ["Si", 0.8325, 0.6722, 0.9986], ["Si", 0.8325, 0.1696, 0.0074], ["C", 0.1635, 0.6693, 0.0143], ["C", 0.3302, 1.0, 0.015], ["C", 0.1659, 0.1675, 0.0143], ["C", 0.3311, 0.5017, 0.0132], ["C", 0.4968, 0.834, 0.0135], ["C", 0.4999, 0.3357, 0.0129], ["C", 0.6643, 0.6694, 0.013], ["C", 0.8337, 0.0026, 0.0139], ["C", 0.6639, 0.1684, 0.0128], ["C", 0.8331, 0.5058, 0.0144], ["C", 0.9973, 0.8366, 0.014], ["C", 0.0, 0.3383, 0.0127], ["Si", 0.1659, 0.6674, 0.0556], ["Si", 0.3322, 0.9994, 0.0559], ["Si", 0.1669, 0.1664, 0.0556], ["Si", 0.3334, 0.5002, 0.0551], ["Si", 0.4986, 0.8327, 0.0554], ["Si", 0.5001, 0.3343, 0.055], ["Si", 0.6661, 0.6666, 0.0551], ["Si", 0.8339, 0.9997, 0.0563], ["Si", 0.6655, 0.167, 0.0561], ["Si", 0.8336, 0.5021, 0.0555], ["Si", 0.9999, 0.8338, 0.0553], ["Si", 0.0009, 0.3351, 0.056], ["C", 0.1667, 0.5, 0.0694], ["C", 0.3333, 0.8333, 0.0694], ["C", 0.1667, 1.0, 0.0694], ["C", 0.3333, 0.3333, 0.0694], ["C", 0.5, 0.6667, 0.0694], ["C", 0.5, 0.1667, 0.0694], ["C", 0.6667, 0.5, 0.0694], ["C", 0.8333, 0.8333, 0.0694], ["C", 0.6667, 1.0, 0.0694], ["C", 0.8333, 0.3333, 0.0694], ["C", 0.0, 0.6667, 0.0694], ["C", 0.0, 0.1667, 0.0694], ["Si", 0.1667, 0.5, 0.1112], ["Si", 0.3333, 0.8333, 0.1112], ["Si", 0.1667, 1.0, 0.1112], ["Si", 0.3333, 0.3333, 0.1112], ["Si", 0.5, 0.6667, 0.1112], ["Si", 0.5, 0.1667, 0.1112], ["Si", 0.6667, 0.5, 0.1112], ["Si", 0.8333, 0.8333, 0.1112], ["Si", 0.6667, 1.0, 0.1112], ["Si", 0.8333, 0.3333, 0.1112], ["Si", 0.0, 0.6667, 0.1112], ["Si", 0.0, 0.1667, 0.1112], ["C", 0.1667, 0.6667, 0.1251], ["C", 0.3333, 0.0, 0.1251], ["C", 0.1667, 0.1667, 0.1251], ["C", 0.3333, 0.5, 0.1251], ["C", 0.5, 0.8333, 0.1251], ["C", 0.5, 0.3333, 0.1251], ["C", 0.6667, 0.6667, 0.1251], ["C", 0.8333, 0.0, 0.1251], ["C", 0.6667, 0.1667, 0.1251], ["C", 0.8333, 0.5, 0.1251], ["C", 0.0, 0.8333, 0.1251], ["C", 0.0, 0.3333, 0.1251], ["Si", 0.1667, 0.6667, 0.1668], ["Si", 0.3333, 0.0, 0.1668], ["Si", 0.1667, 0.1667, 0.1668], ["Si", 0.3333, 0.5, 0.1668], ["Si", 0.5, 0.8333, 0.1668], ["Si", 0.5, 0.3333, 0.1668], ["Si", 0.6667, 0.6667, 0.1668], ["Si", 0.8333, 0.0, 0.1668], ["Si", 0.6667, 0.1667, 0.1668], ["Si", 0.8333, 0.5, 0.1668], ["Si", 0.0, 0.8333, 0.1668], ["Si", 0.0, 0.3333, 0.1668], ["C", 1.0, 0.5, 0.1806], ["C", 0.1667, 0.8333, 0.1806], ["C", 0.0, 0.0, 0.1806], ["C", 0.1667, 0.3333, 0.1806], ["C", 0.3333, 0.6667, 0.1806], ["C", 0.3333, 0.1667, 0.1806], ["C", 0.5, 0.5, 0.1806], ["C", 0.6667, 0.8333, 0.1806], ["C", 0.5, 1.0, 0.1806], ["C", 0.6667, 0.3333, 0.1806], ["C", 0.8333, 0.6667, 0.1806], ["C", 0.8333, 0.1667, 0.1806], ["Si", 1.0, 0.5, 0.2224], ["Si", 0.1667, 0.8333, 0.2224], ["Si", 0.0, 0.0, 0.2224], ["Si", 0.1667, 0.3333, 0.2224], ["Si", 0.3333, 0.6667, 0.2224], ["Si", 0.3333, 0.1667, 0.2224], ["Si", 0.5, 0.5, 0.2224], ["Si", 0.6667, 0.8333, 0.2224], ["Si", 0.5, 1.0, 0.2224], ["Si", 0.6667, 0.3333, 0.2224], ["Si", 0.8333, 0.6667, 0.2224], ["Si", 0.8333, 0.1667, 0.2224], ["C", 0.1667, 0.6667, 0.2364], ["C", 0.3333, 0.0, 0.2364], ["C", 0.1667, 0.1667, 0.2364], ["C", 0.3333, 0.5, 0.2364], ["C", 0.5, 0.8333, 0.2364], ["C", 0.5, 0.3333, 0.2364], ["C", 0.6667, 0.6667, 0.2364], ["C", 0.8333, 0.0, 0.2364], ["C", 0.6667, 0.1667, 0.2364], ["C", 0.8333, 0.5, 0.2364], ["C", 0.0, 0.8333, 0.2364], ["C", 0.0, 0.3333, 0.2364], ["H", 0.1667, 0.6667, 0.26], ["H", 0.3333, 0.0, 0.26], ["H", 0.1667, 0.1667, 0.26], ["H", 0.3333, 0.5, 0.26], ["H", 0.5, 0.8333, 0.26], ["H", 0.5, 0.3333, 0.26], ["H", 0.6667, 0.6667, 0.26], ["H", 0.8333, 0.0, 0.26], ["H", 0.6667, 0.1667, 0.26], ["H", 0.8333, 0.5, 0.26], ["H", 0.0, 0.8333, 0.26], ["H", 0.0, 0.3333, 0.26], ["O", 0.0399, 0.664, 0.8034], ["O", 0.4474, 0.9335, 0.7431], ["Ta", 0.3479, 0.0117, 0.7645], ["O", 0.5305, 0.3924, 0.7672], ["O", 0.375, 0.436, 0.6919], ["O", 0.6628, 0.4841, 0.9158], ["O", 0.4777, 0.0021, 0.9647], ["O", 0.1577, 0.3753, 0.8618], ["Ti", 0.8248, 0.5045, 0.9373], ["O", 0.1755, 0.3313, 0.6404], ["O", 0.4946, 0.281, 0.7009], ["O", 0.018, 0.8144, 0.8542], ["O", 0.1869, 0.8149, 0.7517], ["Ti", 0.5803, 0.5756, 0.6826], ["O", 0.0257, 0.2187, 0.9116], ["O", 0.1688, 0.6823, 0.6933], ["O", 0.4734, 0.981, 0.6409], ["O", 0.9997, 0.5089, 0.8604], ["N", 0.8743, 0.6951, 0.7507], ["N", 0.8578, 0.8709, 0.9028], ["O", 0.306, 0.6672, 0.964], ["O", 0.2519, 0.3538, 0.7425], ["O", 0.6983, 0.3617, 0.9642], ["Ti", 0.655, 0.9177, 0.6814], ["Ta", 0.4899, 0.4809, 0.9199], ["O", 0.0419, 0.0762, 0.8441], ["N", 0.5452, 0.108, 0.8556], ["N", 0.4519, 0.803, 0.6957], ["O", 0.4688, 0.4916, 0.877], ["O", 0.5229, 0.6234, 0.8138], ["Ti", 0.1756, 0.6686, 0.936], ["O", 0.0523, 0.329, 0.6934], ["O", 0.7329, 0.673, 0.8543], ["Ta", 0.3538, 0.0232, 0.9351], ["O", 0.1089, 0.5458, 0.7461], ["O", 0.6951, 0.7747, 0.6955], ["O", 0.3218, 0.3041, 0.9185], ["O", 0.0166, 0.9923, 0.6403], ["O", 0.1692, 0.8318, 0.64], ["Ta", 0.304, 0.7418, 0.7309], ["O", 0.9931, 0.5196, 0.6418], ["O", 0.6751, 0.8623, 0.9649], ["O", 0.6548, 0.4138, 0.8256], ["O", 0.3239, 0.148, 0.7459], ["Ti", 0.2083, 0.4652, 0.7638], ["O", 0.137, 0.3551, 0.7984], ["Ti", 0.9888, 0.6267, 0.7653], ["O", 0.3263, 0.1493, 0.9647], ["Ti", 0.0848, 0.6876, 0.843], ["O", 0.5663, 0.553, 0.7269], ["O", 0.1719, 0.008, 0.9184], ["O", 0.1599, 0.3149, 0.9644], ["O", 0.2882, 0.9891, 0.8047], ["O", 0.1506, 0.1269, 0.6937], ["Ta", 0.1455, 0.9851, 0.669], ["O", 0.6396, 0.3063, 0.6419], ["N", 0.8421, 0.6823, 0.9608], ["N", 0.3275, 0.149, 0.6442], ["O", 0.5461, 0.1475, 0.7815], ["Ta", 0.9856, 0.8431, 0.9348], ["O", 0.825, 0.063, 0.6972], ["O", 0.8553, 0.6655, 0.6392], ["O", 0.9986, 0.6732, 0.9186], ["O", 0.5127, 0.1579, 0.9141], ["O", 0.85, 0.1968, 0.6411], ["Ta", 0.6673, 0.1625, 0.888], ["O", 0.4952, 0.5041, 0.9627], ["Ta", 0.4094, 0.9525, 0.8314], ["O", 0.5351, 0.6854, 0.9161], ["O", 0.666, 0.8685, 0.6426], ["Ta", 0.8541, 0.2444, 0.6811], ["Ta", 0.6916, 0.8605, 0.9239], ["O", 0.8659, 0.4207, 0.693], ["Ti", 0.7359, 0.7261, 0.7368], ["N", 0.2766, 0.7886, 0.8512], ["Ta", 0.1693, 0.2691, 0.832], ["Ta", 0.4931, 0.1695, 0.6696], ["Ti", 0.6265, 0.8149, 0.8013], ["Ta", 0.0031, 0.3731, 0.8873], ["O", 0.37, 0.6464, 0.7569], ["O", 0.1441, 0.5199, 0.913], ["O", 0.6492, 0.9915, 0.9069], ["Ti", 0.4201, 0.3534, 0.7312], ["O", 0.326, 0.6708, 0.6392], ["O", 0.3057, 0.8421, 0.9183], ["O", 0.5263, 0.533, 0.6427], ["O", 0.6373, 0.1176, 0.6846], ["O", 0.8239, 0.3557, 0.9083], ["Ta", 0.8885, 0.8767, 0.8583], ["Ti", 0.196, 0.3075, 0.6792], ["O", 0.997, 0.5215, 0.9633], ["O", 0.6974, 0.826, 0.7647], ["Ta", 0.3224, 0.8024, 0.6667], ["O", 0.7326, 0.5514, 0.6854], ["N", 0.9989, 0.9994, 0.9611], ["Ti", 0.1366, 0.1838, 0.9348], ["O", 0.0119, 0.8027, 0.6872], ["O", 0.843, 0.2017, 0.8685], ["O", 0.7701, 0.8991, 0.8283], ["O", 0.8321, 0.4261, 0.771], ["Ta", 0.6499, 0.3461, 0.787], ["O", 0.3619, 0.3241, 0.8293], ["Ta", 0.9247, 0.6058, 0.6726], ["O", 0.3219, 0.9807, 0.6861], ["O", 0.5089, 0.8896, 0.8062], ["O", 0.1599, 0.8396, 0.9638], ["Ta", 0.5577, 0.5132, 0.8412]]}, "structure_after_r2scan": {"lattice_angstrom": [[9.228, 5.328, 0.0], [-9.228, 5.328, 0.0], [0.0, 0.0, 45.281]], "sites_fractional": [["Si", 0.9986, 0.5033, 0.6056], ["Si", 0.1674, 0.8319, 0.6034], ["Si", 0.0007, 0.9975, 0.6046], ["Si", 0.1674, 0.3322, 0.6059], ["Si", 0.3319, 0.6657, 0.6034], ["Si", 0.3298, 0.1627, 0.6052], ["Si", 0.5028, 0.5006, 0.6071], ["Si", 0.6664, 0.8351, 0.6059], ["Si", 0.4974, 0.9971, 0.6048], ["Si", 0.6613, 0.3288, 0.6047], ["Si", 0.8343, 0.6642, 0.6048], ["Si", 0.8347, 0.1705, 0.6054], ["C", 0.1654, 0.6652, 0.5903], ["C", 0.3333, 0.999, 0.5903], ["C", 0.1652, 0.1658, 0.5913], ["C", 0.3351, 0.499, 0.5924], ["C", 0.5002, 0.8328, 0.591], ["C", 0.4972, 0.3327, 0.5918], ["C", 0.6676, 0.6679, 0.5926], ["C", 0.8344, 0.0018, 0.5925], ["C", 0.6656, 0.1642, 0.5915], ["C", 0.8293, 0.4956, 0.5912], ["C", 0.9997, 0.8314, 0.5907], ["C", 0.0018, 0.3361, 0.5923], ["Si", 0.1661, 0.6662, 0.5492], ["Si", 0.3334, 0.9998, 0.5493], ["Si", 0.1665, 0.1665, 0.5497], ["Si", 0.3339, 0.4994, 0.5501], ["Si", 0.5002, 0.8335, 0.5495], ["Si", 0.4992, 0.3335, 0.55], ["Si", 0.6665, 0.6666, 0.5502], ["Si", 0.8335, 0.0004, 0.5501], ["Si", 0.6664, 0.166, 0.5497], ["Si", 0.8324, 0.4988, 0.5497], ["Si", 1.0, 0.8329, 0.5494], ["Si", 0.0005, 0.334, 0.5501], ["C", 0.1667, 0.5, 0.5358], ["C", 0.3333, 0.8333, 0.5358], ["C", 0.1667, 1.0, 0.5358], ["C", 0.3333, 0.3333, 0.5358], ["C", 0.5, 0.6667, 0.5358], ["C", 0.5, 0.1667, 0.5358], ["C", 0.6667, 0.5, 0.5358], ["C", 0.8333, 0.8333, 0.5358], ["C", 0.6667, 1.0, 0.5358], ["C", 0.8333, 0.3333, 0.5358], ["C", 0.0, 0.6667, 0.5358], ["C", 0.0, 0.1667, 0.5358], ["Si", 0.1667, 0.5, 0.494], ["Si", 0.3333, 0.8333, 0.494], ["Si", 0.1667, 1.0, 0.494], ["Si", 0.3333, 0.3333, 0.494], ["Si", 0.5, 0.6667, 0.494], ["Si", 0.5, 0.1667, 0.494], ["Si", 0.6667, 0.5, 0.494], ["Si", 0.8333, 0.8333, 0.494], ["Si", 0.6667, 1.0, 0.494], ["Si", 0.8333, 0.3333, 0.494], ["Si", 0.0, 0.6667, 0.494], ["Si", 0.0, 0.1667, 0.494], ["C", 0.1667, 0.6667, 0.4801], ["C", 0.3333, 0.0, 0.4801], ["C", 0.1667, 0.1667, 0.4801], ["C", 0.3333, 0.5, 0.4801], ["C", 0.5, 0.8333, 0.4801], ["C", 0.5, 0.3333, 0.4801], ["C", 0.6667, 0.6667, 0.4801], ["C", 0.8333, 0.0, 0.4801], ["C", 0.6667, 0.1667, 0.4801], ["C", 0.8333, 0.5, 0.4801], ["C", 0.0, 0.8333, 0.4801], ["C", 0.0, 0.3333, 0.4801], ["Si", 0.1667, 0.6667, 0.4384], ["Si", 0.3333, 0.0, 0.4384], ["Si", 0.1667, 0.1667, 0.4384], ["Si", 0.3333, 0.5, 0.4384], ["Si", 0.5, 0.8333, 0.4384], ["Si", 0.5, 0.3333, 0.4384], ["Si", 0.6667, 0.6667, 0.4384], ["Si", 0.8333, 0.0, 0.4384], ["Si", 0.6667, 0.1667, 0.4384], ["Si", 0.8333, 0.5, 0.4384], ["Si", 0.0, 0.8333, 0.4384], ["Si", 0.0, 0.3333, 0.4384], ["C", 1.0, 0.5, 0.4246], ["C", 0.1667, 0.8333, 0.4246], ["C", 0.0, 0.0, 0.4246], ["C", 0.1667, 0.3333, 0.4246], ["C", 0.3333, 0.6667, 0.4246], ["C", 0.3333, 0.1667, 0.4246], ["C", 0.5, 0.5, 0.4246], ["C", 0.6667, 0.8333, 0.4246], ["C", 0.5, 1.0, 0.4246], ["C", 0.6667, 0.3333, 0.4246], ["C", 0.8333, 0.6667, 0.4246], ["C", 0.8333, 0.1667, 0.4246], ["Si", 1.0, 0.5, 0.3828], ["Si", 0.1667, 0.8333, 0.3828], ["Si", 0.0, 0.0, 0.3828], ["Si", 0.1667, 0.3333, 0.3828], ["Si", 0.3333, 0.6667, 0.3828], ["Si", 0.3333, 0.1667, 0.3828], ["Si", 0.5, 0.5, 0.3828], ["Si", 0.6667, 0.8333, 0.3828], ["Si", 0.5, 1.0, 0.3828], ["Si", 0.6667, 0.3333, 0.3828], ["Si", 0.8333, 0.6667, 0.3828], ["Si", 0.8333, 0.1667, 0.3828], ["C", 0.1667, 0.6667, 0.3689], ["C", 0.3333, 0.0, 0.3689], ["C", 0.1667, 0.1667, 0.3689], ["C", 0.3333, 0.5, 0.3689], ["C", 0.5, 0.8333, 0.3689], ["C", 0.5, 0.3333, 0.3689], ["C", 0.6667, 0.6667, 0.3689], ["C", 0.8333, 0.0, 0.3689], ["C", 0.6667, 0.1667, 0.3689], ["C", 0.8333, 0.5, 0.3689], ["C", 0.0, 0.8333, 0.3689], ["C", 0.0, 0.3333, 0.3689], ["H", 0.1667, 0.6667, 0.3452], ["H", 0.3333, 0.0, 0.3452], ["H", 0.1667, 0.1667, 0.3452], ["H", 0.3333, 0.5, 0.3452], ["H", 0.5, 0.8333, 0.3452], ["H", 0.5, 0.3333, 0.3452], ["H", 0.6667, 0.6667, 0.3452], ["H", 0.8333, 0.0, 0.3452], ["H", 0.6667, 0.1667, 0.3452], ["H", 0.8333, 0.5, 0.3452], ["H", 0.0, 0.8333, 0.3452], ["H", 0.0, 0.3333, 0.3452], ["Si", 0.0002, 0.5052, 0.9997], ["Si", 0.1657, 0.8338, 0.0005], ["Si", 0.0018, 0.9995, 0.9981], ["Si", 0.169, 0.3295, 0.9995], ["Si", 0.3294, 0.6652, 0.9997], ["Si", 0.3336, 0.1636, 0.9999], ["Si", 0.4997, 0.5001, 0.9984], ["Si", 0.6649, 0.8341, 0.001], ["Si", 0.4951, 0.9976, 0.0003], ["Si", 0.6729, 0.3391, 0.9996], ["Si", 0.8341, 0.6694, 0.9983], ["Si", 0.8335, 0.1672, 0.0072], ["C", 0.1659, 0.6675, 0.0144], ["C", 0.3322, 0.9987, 0.0149], ["C", 0.167, 0.1645, 0.0139], ["C", 0.333, 0.4993, 0.013], ["C", 0.4982, 0.8326, 0.0137], ["C", 0.5017, 0.3336, 0.0126], ["C", 0.6661, 0.6672, 0.013], ["C", 0.8349, 0.0006, 0.0139], ["C", 0.6654, 0.1666, 0.0134], ["C", 0.835, 0.5038, 0.0143], ["C", 0.9994, 0.8342, 0.0137], ["C", 0.0017, 0.3356, 0.0128], ["Si", 0.1661, 0.6671, 0.0556], ["Si", 0.3324, 0.9992, 0.0558], ["Si", 0.167, 0.1656, 0.0553], ["Si", 0.3337, 0.4997, 0.055], ["Si", 0.4987, 0.8324, 0.0554], ["Si", 0.5003, 0.3339, 0.0548], ["Si", 0.6663, 0.666, 0.055], ["Si", 0.8342, 0.9997, 0.0562], ["Si", 0.6657, 0.1666, 0.0561], ["Si", 0.8339, 0.5018, 0.0554], ["Si", 0.0001, 0.8335, 0.0552], ["Si", 0.0008, 0.3343, 0.056], ["C", 0.1667, 0.5, 0.0694], ["C", 0.3333, 0.8333, 0.0694], ["C", 0.1667, 1.0, 0.0694], ["C", 0.3333, 0.3333, 0.0694], ["C", 0.5, 0.6667, 0.0694], ["C", 0.5, 0.1667, 0.0694], ["C", 0.6667, 0.5, 0.0694], ["C", 0.8333, 0.8333, 0.0694], ["C", 0.6667, 1.0, 0.0694], ["C", 0.8333, 0.3333, 0.0694], ["C", 0.0, 0.6667, 0.0694], ["C", 0.0, 0.1667, 0.0694], ["Si", 0.1667, 0.5, 0.1112], ["Si", 0.3333, 0.8333, 0.1112], ["Si", 0.1667, 1.0, 0.1112], ["Si", 0.3333, 0.3333, 0.1112], ["Si", 0.5, 0.6667, 0.1112], ["Si", 0.5, 0.1667, 0.1112], ["Si", 0.6667, 0.5, 0.1112], ["Si", 0.8333, 0.8333, 0.1112], ["Si", 0.6667, 1.0, 0.1112], ["Si", 0.8333, 0.3333, 0.1112], ["Si", 0.0, 0.6667, 0.1112], ["Si", 0.0, 0.1667, 0.1112], ["C", 0.1667, 0.6667, 0.1251], ["C", 0.3333, 0.0, 0.1251], ["C", 0.1667, 0.1667, 0.1251], ["C", 0.3333, 0.5, 0.1251], ["C", 0.5, 0.8333, 0.1251], ["C", 0.5, 0.3333, 0.1251], ["C", 0.6667, 0.6667, 0.1251], ["C", 0.8333, 0.0, 0.1251], ["C", 0.6667, 0.1667, 0.1251], ["C", 0.8333, 0.5, 0.1251], ["C", 0.0, 0.8333, 0.1251], ["C", 0.0, 0.3333, 0.1251], ["Si", 0.1667, 0.6667, 0.1668], ["Si", 0.3333, 0.0, 0.1668], ["Si", 0.1667, 0.1667, 0.1668], ["Si", 0.3333, 0.5, 0.1668], ["Si", 0.5, 0.8333, 0.1668], ["Si", 0.5, 0.3333, 0.1668], ["Si", 0.6667, 0.6667, 0.1668], ["Si", 0.8333, 0.0, 0.1668], ["Si", 0.6667, 0.1667, 0.1668], ["Si", 0.8333, 0.5, 0.1668], ["Si", 0.0, 0.8333, 0.1668], ["Si", 0.0, 0.3333, 0.1668], ["C", 1.0, 0.5, 0.1806], ["C", 0.1667, 0.8333, 0.1806], ["C", 0.0, 0.0, 0.1806], ["C", 0.1667, 0.3333, 0.1806], ["C", 0.3333, 0.6667, 0.1806], ["C", 0.3333, 0.1667, 0.1806], ["C", 0.5, 0.5, 0.1806], ["C", 0.6667, 0.8333, 0.1806], ["C", 0.5, 1.0, 0.1806], ["C", 0.6667, 0.3333, 0.1806], ["C", 0.8333, 0.6667, 0.1806], ["C", 0.8333, 0.1667, 0.1806], ["Si", 1.0, 0.5, 0.2224], ["Si", 0.1667, 0.8333, 0.2224], ["Si", 0.0, 0.0, 0.2224], ["Si", 0.1667, 0.3333, 0.2224], ["Si", 0.3333, 0.6667, 0.2224], ["Si", 0.3333, 0.1667, 0.2224], ["Si", 0.5, 0.5, 0.2224], ["Si", 0.6667, 0.8333, 0.2224], ["Si", 0.5, 1.0, 0.2224], ["Si", 0.6667, 0.3333, 0.2224], ["Si", 0.8333, 0.6667, 0.2224], ["Si", 0.8333, 0.1667, 0.2224], ["C", 0.1667, 0.6667, 0.2364], ["C", 0.3333, 0.0, 0.2364], ["C", 0.1667, 0.1667, 0.2364], ["C", 0.3333, 0.5, 0.2364], ["C", 0.5, 0.8333, 0.2364], ["C", 0.5, 0.3333, 0.2364], ["C", 0.6667, 0.6667, 0.2364], ["C", 0.8333, 0.0, 0.2364], ["C", 0.6667, 0.1667, 0.2364], ["C", 0.8333, 0.5, 0.2364], ["C", 0.0, 0.8333, 0.2364], ["C", 0.0, 0.3333, 0.2364], ["H", 0.1667, 0.6667, 0.26], ["H", 0.3333, 0.0, 0.26], ["H", 0.1667, 0.1667, 0.26], ["H", 0.3333, 0.5, 0.26], ["H", 0.5, 0.8333, 0.26], ["H", 0.5, 0.3333, 0.26], ["H", 0.6667, 0.6667, 0.26], ["H", 0.8333, 0.0, 0.26], ["H", 0.6667, 0.1667, 0.26], ["H", 0.8333, 0.5, 0.26], ["H", 0.0, 0.8333, 0.26], ["H", 0.0, 0.3333, 0.26], ["O", 0.0627, 0.6333, 0.8013], ["O", 0.4849, 0.8741, 0.747], ["Ta", 0.3881, 0.9615, 0.7644], ["O", 0.5664, 0.3399, 0.7718], ["O", 0.3589, 0.4859, 0.694], ["O", 0.6714, 0.4716, 0.9161], ["O", 0.4843, 0.0043, 0.9648], ["O", 0.171, 0.3558, 0.8634], ["Ti", 0.8317, 0.4861, 0.9368], ["O", 0.1723, 0.3278, 0.642], ["O", 0.4724, 0.3021, 0.6944], ["O", 0.0606, 0.7996, 0.8549], ["O", 0.223, 0.7741, 0.7503], ["Ti", 0.5457, 0.5181, 0.6841], ["O", 0.0323, 0.2043, 0.9118], ["O", 0.1858, 0.6701, 0.6947], ["O", 0.4862, 0.9924, 0.6416], ["O", 0.0138, 0.4914, 0.8601], ["N", 0.8962, 0.6298, 0.7463], ["N", 0.8762, 0.8527, 0.9016], ["O", 0.3122, 0.6637, 0.9642], ["O", 0.2791, 0.3038, 0.7446], ["O", 0.7042, 0.3522, 0.9644], ["Ti", 0.6575, 0.8702, 0.6817], ["Ta", 0.5032, 0.4795, 0.9195], ["O", 0.0646, 0.0548, 0.8465], ["N", 0.5529, 0.0519, 0.8567], ["N", 0.4627, 0.8039, 0.6941], ["O", 0.4958, 0.4926, 0.8763], ["O", 0.5743, 0.5814, 0.8108], ["Ti", 0.1829, 0.661, 0.9361], ["O", 0.0374, 0.2964, 0.6968], ["O", 0.7695, 0.6402, 0.8551], ["Ta", 0.3627, 0.0198, 0.9345], ["O", 0.1321, 0.4979, 0.7447], ["O", 0.6668, 0.7201, 0.6969], ["O", 0.3318, 0.3051, 0.9179], ["O", 0.0129, 0.9882, 0.6407], ["O", 0.1745, 0.8321, 0.64], ["Ta", 0.3299, 0.6959, 0.7294], ["O", 0.9956, 0.5228, 0.6413], ["O", 0.6765, 0.8551, 0.9655], ["O", 0.6735, 0.3622, 0.8315], ["O", 0.3838, 0.1051, 0.7428], ["Ti", 0.2311, 0.4221, 0.7641], ["O", 0.1654, 0.327, 0.7999], ["Ti", 0.0077, 0.5693, 0.7641], ["O", 0.3274, 0.1462, 0.9642], ["Ti", 0.1099, 0.6623, 0.8409], ["O", 0.5695, 0.5023, 0.7317], ["O", 0.1813, 0.0066, 0.9188], ["O", 0.1628, 0.3093, 0.9642], ["O", 0.316, 0.9313, 0.8036], ["O", 0.1625, 0.1317, 0.6928], ["Ta", 0.1472, 0.9861, 0.6683], ["O", 0.6372, 0.305, 0.6409], ["N", 0.847, 0.6784, 0.9603], ["N", 0.3236, 0.1419, 0.6427], ["O", 0.5787, 0.0928, 0.7859], ["Ta", 0.9956, 0.8311, 0.9349], ["O", 0.7983, 0.0393, 0.6962], ["O", 0.8459, 0.658, 0.6404], ["O", 0.0067, 0.662, 0.919], ["O", 0.519, 0.1499, 0.9118], ["O", 0.838, 0.1891, 0.6418], ["Ta", 0.675, 0.1421, 0.888], ["O", 0.5017, 0.5002, 0.9624], ["Ta", 0.4396, 0.8978, 0.83], ["O", 0.5589, 0.6873, 0.916], ["O", 0.6637, 0.8464, 0.6419], ["Ta", 0.841, 0.2303, 0.6821], ["Ta", 0.7202, 0.8561, 0.9254], ["O", 0.8892, 0.4222, 0.6922], ["Ti", 0.7571, 0.6618, 0.7323], ["N", 0.3003, 0.7344, 0.849], ["Ta", 0.193, 0.2472, 0.8353], ["Ta", 0.491, 0.1677, 0.6674], ["Ti", 0.6705, 0.7709, 0.7974], ["Ta", 0.0175, 0.3593, 0.8881], ["O", 0.3902, 0.5977, 0.7576], ["O", 0.1554, 0.5123, 0.9136], ["O", 0.6803, 0.9917, 0.9096], ["Ti", 0.4471, 0.3067, 0.7373], ["O", 0.3281, 0.6754, 0.6392], ["O", 0.3118, 0.8374, 0.9182], ["O", 0.5171, 0.5047, 0.6438], ["O", 0.6408, 0.1624, 0.6912], ["O", 0.8412, 0.346, 0.9106], ["Ta", 0.9193, 0.8467, 0.858], ["Ti", 0.1959, 0.3157, 0.6814], ["O", 0.0031, 0.5168, 0.9637], ["O", 0.7358, 0.7766, 0.7604], ["Ta", 0.3219, 0.8013, 0.6678], ["O", 0.7414, 0.5457, 0.69], ["N", 0.9981, 0.9916, 0.96], ["Ti", 0.149, 0.1779, 0.9355], ["O", 0.0197, 0.7998, 0.6874], ["O", 0.852, 0.1998, 0.8678], ["O", 0.8161, 0.8583, 0.8237], ["O", 0.859, 0.3761, 0.7761], ["Ta", 0.6789, 0.291, 0.7933], ["O", 0.385, 0.2985, 0.8339], ["Ta", 0.9228, 0.6007, 0.673], ["O", 0.326, 0.9825, 0.6854], ["O", 0.5488, 0.837, 0.8074], ["O", 0.1671, 0.8357, 0.9638], ["Ta", 0.5896, 0.4817, 0.8429]]}, "definitions": "The barrier for holes is the channel's valence edge less the insulator's, and that for electrons is the insulator's conduction edge less the channel's. By our own rule, the glass's valence edge passes over one filled level for every 20 anions, which in oxides usually puts it 0.2 to 0.7 eV under the highest, and with nitrogen can put it further. Its conduction edge passes over up to as many empty levels that are spread over fewer than ten atoms.", "notes_on_the_results": {"known_limit": "Against 12 measured cases on GaN and SiC, ten of this method's conduction edges were within about 0.8 eV, as often high as low. MgO's was about 3 eV too low, and that of an oxide of Al and Ti 1.5 eV too high. So a change in the barrier for electrons between insulators was no better than predicting none. "}, "run_times": ["r²SCAN and HSE06 on the channel's crystal (8 atoms): 8 s on 16 vCPUs (Intel Xeon).", "melt, quench and vibrations of the glass with PET-MAD, 6 runs (102 atoms): 903 to 2,174 s each on 4 vCPUs (AMD EPYC, Intel Xeon).", "r²SCAN relaxation of the glass in the DFT code, 6 runs (102 atoms): 172 to 841 s each on 16 vCPUs (AMD EPYC, Intel Xeon).", "levels of the glass in the DFT code, once with HSE06 and twice with dielectric-dependent PBE0, 6 runs (102 atoms): 287 to 978 s each on 16 vCPUs (AMD EPYC, Intel Xeon).", "melt and quench of the insulator on the channel with PET-MAD, 10 runs (275 atoms): 921 to 2,234 s each on 16 vCPUs (AMD EPYC, Intel Xeon).", "r²SCAN relaxation of the stack in the DFT code, 10 runs (371 atoms): 203 to 427 s each on 16 vCPUs (AMD EPYC, Intel Xeon)."]}